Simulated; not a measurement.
{"material": "amorphous SiO₂/largely crystalline HfO₂ with an oxide layer of 75% Ta and 25% Cs", "family": "dipole layers between amorphous silica and largely crystalline hafnia", "design": {"dopant": "Ta", "codopant": "Cs", "share": 25}, "added_cations_1e14_per_cm2": {"Cs": 1.81, "Ta": 5.44}, "method": "Learned potentials made this structure. NEP89 quenched the two films, and PET-MAD relaxed them, and then, with every mass set to 25 u, melted the middle of the stack at 5000 K, held it at 3200 K for 4.5 ps, cooled it to 1400 K in 9 ps and then to 100 K, and relaxed it. r²SCAN at 500 eV (PAW, Γ point, dipole correction) then relaxed it for up to 12 steps, towards 0.12 eV/Å. Atoms tagged 0 stayed where the potentials put them, and those tagged 2 moved as one body. The undoped stacks' and crystalline oxides' values were calculated beforehand in the DFT code, with the same PAW files. A threshold shift is the vacuum step of a blank, which is the same stack with a layer of HfO₂, less this stack's.", "check_against_measurements": "This method missed its check: for six elements, differences between mean shifts were 0.32 V off, where 0.25 was allowed and predicting no change gives 0.44. That supports a large change's direction, and not its size. The other quantities are unchecked. No measured shift was compared for Cs.", "limits": "There is no silicon channel, gate metal or fixed charge, and the layer was put at the interface by hand. The potentials have no explicit long-range electrostatics. PET-MAD's energies favour large dipoles more than r²SCAN's do, so it probably exaggerates differences between layers. The slab's free faces can set its gap. The melt's height is fixed by an assumed volume for each oxide, which the added thickness mostly repeats.", "note": "This is one small glass. Its step scatters from glass to glass by 0.6 to 1.2 V, depending on the layer, so only the mean of many is a prediction. A state's shares are as the DFT code divides it among the atoms, and another division would give other shares.", "zero_of_the_shifts": "The blank only adds HfO₂ to HfO₂, which should shift nothing, yet its vacuum step lies 0.26 ± 0.05 V from that of the stack with no layer, for an unknown cause. So the zero of these shifts is unsure by about that much, and those from the blank were mostly more negative than the measured ones.", "threshold_shift_of_all_cells_V": {"mean": -0.837, "standard_error": 0.093, "cells": 128, "mean_from_the_stack_with_no_layer": -0.572}, "r2SCAN": {"vacuum_step_hafnia_less_silica_eV": -1.762, "slab_gap_eV": 4.264, "highest_filled_state_shares": {"O": 0.96, "Si": 0.01, "Hf": 0.02, "Ta": 0.01, "Cs": 0.0}, "lowest_empty_state_shares": {"O": 0.39, "Si": 0.0, "Hf": 0.61, "Ta": 0.0, "Cs": 0.0}, "threshold_shift_V": 1.215, "largest_force_left_eV_per_angstrom": 0.104, "dopants": {"Cs": {"effective_coordination_number": 7.35, "oxygen_bond_angstrom": 3.259, "share_of_its_oxygens_on_Si": 0.57, "share_of_its_oxygens_on_Hf": 0.43}, "Ta": {"effective_coordination_number": 4.71, "oxygen_bond_angstrom": 1.924, "share_of_its_oxygens_on_Si": 0.43, "share_of_its_oxygens_on_Hf": 0.3}}, "Si_O_Si_bridges": 43, "oxygens_on_one_Si": 11, "O_O_bonds": 0}, "structure_from_the_learned_potentials": {"cell_angstrom": [10.5, 10.5, 30.0], "elements": "O O Si Si O O O O O Si O O O Si Si Si O O Si O Si O O Si O Si O Si O O O O O O O Si Si O Si O Si Si Si O O O Si Si O Si O O O O Si O O Si O O O O O O Si O O O O O Si O Hf O O O O Hf Hf Hf O O O O O Hf O Hf O Hf O O O O Hf Hf O O Hf O O O Hf Hf Hf O O O O Hf O O Hf O O Hf Hf O O O O O O O O Hf O Hf O O O O Hf O O O Hf Hf O Hf O O Hf O O O O O O O Ta O O O O O Cs Ta Cs O O Ta O O Ta Ta O Ta", "tags": "010111000101001111101011001110110110000000100001010000011011101101010011221212221111212121112222121211121222112221121122122111121112122122211212111111111111111111111111", "positions_angstrom": [[4.548, 9.423, 6.264], [9.874, 3.512, 9.307], [1.286, 8.733, 8.873], [0.652, 2.588, 9.728], [3.837, 1.711, 13.19], [3.387, 1.025, 10.6], [8.358, 1.677, 8.434], [8.595, 7.397, 7.727], [8.01, 4.345, 7.539], [4.809, 6.39, 10.233], [7.079, 8.586, 5.774], [0.324, 1.521, 10.903], [4.397, 6.359, 8.651], [4.321, 5.8, 7.154], [5.69, 8.991, 12.038], [3.345, 0.597, 12.173], [8.925, 8.69, 9.873], [8.27, 9.471, 15.214], [6.792, 6.576, 16.282], [0.946, 1.65, 8.416], [9.379, 7.316, 9.13], [2.76, 8.645, 8.185], [5.908, 1.374, 9.665], [3.051, 4.155, 11.108], [8.089, 6.135, 5.548], [7.242, 4.876, 6.195], [7.04, 9.675, 11.4], [4.39, 1.966, 9.749], [4.349, 9.845, 12.244], [6.336, 0.711, 5.292], [5.191, 7.792, 11.019], [3.521, 5.713, 10.973], [6.229, 2.314, 7.331], [6.15, 8.78, 13.585], [5.04, 3.711, 13.804], [0.662, 1.818, 6.805], [0.393, 9.435, 6.198], [3.767, 2.085, 8.266], [6.037, 2.273, 5.734], [2.039, 2.406, 6.229], [8.977, 3.139, 8.003], [6.831, 1.205, 8.332], [0.626, 0.005, 11.397], [0.237, 0.528, 5.899], [6.647, 10.227, 7.711], [4.456, 2.57, 5.593], [3.451, 2.866, 6.849], [8.521, 8.982, 11.404], [1.895, 8.942, 5.756], [3.414, 3.188, 13.927], [9.952, 2.892, 6.72], [6.951, 3.549, 5.222], [3.434, 4.455, 7.131], [9.718, 8.455, 5.605], [8.378, 7.651, 6.14], [4.379, 3.373, 10.546], [1.811, 3.646, 10.166], [3.227, 8.516, 6.611], [9.744, 9.88, 12.01], [10.489, 1.05, 16.361], [3.892, 4.809, 18.899], [3.613, 6.975, 6.284], [2.628, 3.873, 12.639], [6.236, 5.589, 10.245], [6.135, 9.835, 6.214], [8.894, 6.052, 10.001], [0.512, 7.299, 9.05], [8.338, 7.526, 12.135], [0.296, 9.447, 7.811], [5.799, 5.492, 6.588], [6.651, 9.346, 15.039], [1.263, 9.545, 10.252], [1.503, 0.053, 23.248], [5.338, 8.807, 22.769], [6.467, 7.005, 21.138], [0.135, 0.057, 24.721], [6.398, 5.32, 19.194], [9.34, 1.803, 24.348], [1.502, 7.053, 23.247], [9.34, 8.802, 24.351], [9.301, 7.266, 20.512], [6.306, 1.76, 19.093], [9.366, 9.486, 18.557], [3.2, 4.496, 15.091], [5.383, 7.056, 24.727], [7.668, 6.889, 19.402], [8.195, 0.053, 24.776], [5.036, 5.198, 20.678], [2.615, 1.803, 22.964], [0.024, 5.516, 20.675], [0.927, 3.52, 21.027], [7.486, 5.616, 15.144], [0.136, 7.056, 24.721], [8.195, 3.554, 24.775], [4.087, 8.802, 24.352], [6.752, 7.053, 23.253], [2.877, 6.409, 17.18], [0.088, 5.309, 22.764], [2.699, 10.443, 19.285], [7.863, 1.804, 22.965], [8.831, 2.101, 19.711], [9.262, 10.44, 20.876], [7.509, 3.55, 19.207], [1.503, 3.553, 23.247], [5.208, 8.763, 20.594], [8.194, 7.052, 24.778], [5.383, 0.055, 24.726], [7.864, 5.304, 22.964], [2.22, 3.49, 17.389], [5.049, 1.772, 20.69], [7.866, 8.803, 22.965], [5.384, 3.555, 24.727], [4.087, 5.303, 24.353], [1.125, 1.7, 18.963], [1.266, 7.15, 21.113], [4.088, 1.802, 24.354], [7.764, 0.187, 19.385], [3.817, 3.55, 21.061], [0.088, 8.808, 22.764], [5.337, 5.308, 22.77], [3.928, 8.812, 18.927], [0.135, 3.555, 24.72], [2.942, 3.554, 24.775], [6.495, 0.099, 21.101], [1.403, 8.735, 19.051], [10.475, 1.614, 20.651], [6.438, 3.516, 21.093], [6.752, 0.052, 23.254], [3.981, 6.95, 20.606], [7.784, 0.616, 17.346], [4.968, 2.952, 16.688], [2.943, 0.053, 24.776], [2.634, 7.095, 19.077], [0.088, 1.808, 22.762], [2.616, 8.804, 22.961], [1.34, 0.032, 21.019], [9.339, 5.303, 24.349], [6.751, 3.554, 23.253], [5.336, 1.809, 22.769], [2.433, 3.464, 19.502], [7.637, 3.321, 17.29], [2.942, 7.053, 24.774], [0.011, 8.868, 20.524], [2.615, 5.304, 22.963], [6.793, 8.786, 19.281], [0.222, 8.681, 16.222], [7.268, 2.688, 14.82], [2.322, 2.263, 14.98], [2.704, 0.314, 17.188], [5.958, 0.243, 15.495], [6.766, 4.364, 13.879], [1.358, 5.38, 19.234], [6.207, 8.051, 15.941], [4.018, 10.446, 20.859], [1.818, 0.09, 12.512], [6.272, 5.912, 12.83], [3.089, 8.683, 15.099], [6.574, 1.966, 16.414], [10.47, 5.577, 16.074], [8.924, 4.96, 19.637], [7.91, 6.786, 17.422], [3.856, 4.759, 16.821], [3.611, 1.809, 19.249], [5.46, 5.712, 16.61], [9.502, 9.896, 16.646], [1.724, 1.755, 16.655], [8.1, 4.252, 12.44], [7.65, 5.838, 11.477]]}, "structure_after_r2SCAN": {"cell_angstrom": [10.5, 10.5, 30.0], "elements": "O O Si Si O O O O O Si O O O Si Si Si O O Si O Si O O Si O Si O Si O O O O O O O Si Si O Si O Si Si Si O O O Si Si O Si O O O O Si O O Si O O O O O O Si O O O O O Si O Hf O O O O Hf Hf Hf O O O O O Hf O Hf O Hf O O O O Hf Hf O O Hf O O O Hf Hf Hf O O O O Hf O O Hf O O Hf Hf O O O O O O O O Hf O Hf O O O O Hf O O O Hf Hf O Hf O O Hf O O O O O O O Ta O O O O O Cs Ta Cs O O Ta O O Ta Ta O Ta", "tags": "010111000101001111101011001110110110000000100001010000011011101101010011221212221111212121112222121211121222112221121122122111121112122122211212111111111111111111111111", "positions_angstrom": [[4.548, 9.423, 6.264], [9.865, 3.486, 9.323], [1.286, 8.733, 8.873], [0.622, 2.538, 9.749], [3.934, 1.507, 13.099], [3.413, 0.861, 10.545], [8.358, 1.677, 8.434], [8.595, 7.397, 7.727], [8.01, 4.345, 7.539], [4.826, 6.239, 10.215], [7.079, 8.586, 5.774], [0.277, 1.451, 10.907], [4.397, 6.359, 8.651], [4.321, 5.8, 7.154], [5.698, 8.809, 12.045], [3.365, 0.406, 12.111], [8.904, 8.636, 9.906], [8.34, 9.103, 15.098], [6.905, 6.166, 16.238], [0.946, 1.65, 8.416], [9.376, 7.288, 9.129], [2.76, 8.645, 8.185], [5.915, 1.331, 9.665], [3.053, 4.03, 11.146], [8.089, 6.135, 5.548], [7.242, 4.876, 6.195], [7.041, 9.566, 11.494], [4.382, 1.874, 9.74], [4.316, 9.612, 12.192], [6.336, 0.711, 5.292], [5.299, 7.606, 11.001], [3.533, 5.588, 10.982], [6.229, 2.314, 7.331], [6.09, 8.484, 13.582], [5.104, 3.478, 13.775], [0.662, 1.818, 6.805], [0.393, 9.435, 6.198], [3.767, 2.085, 8.266], [6.037, 2.273, 5.734], [2.039, 2.406, 6.229], [8.977, 3.139, 8.003], [6.831, 1.205, 8.332], [0.6, -0.056, 11.417], [0.237, 0.528, 5.899], [6.647, 10.227, 7.711], [4.456, 2.57, 5.593], [3.451, 2.866, 6.849], [8.521, 8.864, 11.453], [1.895, 8.942, 5.756], [3.486, 2.919, 13.905], [9.952, 2.892, 6.72], [6.951, 3.549, 5.222], [3.434, 4.455, 7.131], [9.718, 8.455, 5.605], [8.378, 7.651, 6.14], [4.367, 3.245, 10.588], [1.79, 3.565, 10.223], [3.227, 8.516, 6.611], [9.747, 9.775, 12.047], [10.631, 0.605, 16.275], [4.003, 4.348, 18.887], [3.613, 6.975, 6.284], [2.666, 3.691, 12.677], [6.218, 5.382, 10.208], [6.135, 9.835, 6.214], [8.877, 6.002, 9.962], [0.512, 7.299, 9.05], [8.334, 7.386, 12.133], [0.296, 9.447, 7.811], [5.799, 5.492, 6.588], [6.72, 8.965, 15.01], [1.249, 9.512, 10.26], [1.63, -0.488, 23.2], [5.465, 8.266, 22.72], [6.617, 6.46, 21.091], [0.261, -0.484, 24.672], [6.524, 4.78, 19.134], [9.467, 1.261, 24.3], [1.629, 6.512, 23.198], [9.467, 8.26, 24.302], [9.463, 6.746, 20.414], [6.437, 1.253, 19.041], [9.506, 9.033, 18.443], [3.254, 4.152, 15.111], [5.51, 6.515, 24.678], [7.801, 6.345, 19.362], [8.322, -0.489, 24.728], [5.183, 4.673, 20.638], [2.742, 1.262, 22.916], [0.151, 4.984, 20.624], [1.062, 2.983, 20.988], [7.609, 5.237, 15.083], [0.262, 6.514, 24.673], [8.321, 3.012, 24.727], [4.214, 8.26, 24.304], [6.878, 6.512, 23.205], [2.981, 5.952, 17.179], [0.214, 4.768, 22.715], [2.844, 9.918, 19.209], [7.99, 1.262, 22.916], [8.966, 1.578, 19.674], [9.398, 9.903, 20.799], [7.647, 3.018, 19.159], [1.629, 3.012, 23.199], [5.352, 8.243, 20.542], [8.321, 6.511, 24.729], [5.51, -0.486, 24.677], [7.99, 4.763, 22.915], [2.398, 2.997, 17.373], [5.188, 1.239, 20.639], [7.992, 8.261, 22.916], [5.51, 3.014, 24.679], [4.214, 4.761, 24.305], [1.261, 1.19, 18.903], [1.411, 6.613, 21.06], [4.215, 1.26, 24.305], [7.902, -0.329, 19.299], [3.952, 3.028, 21.017], [0.215, 8.266, 22.716], [5.464, 4.766, 22.721], [4.065, 8.274, 18.893], [0.261, 3.013, 24.671], [3.069, 3.013, 24.727], [6.634, -0.42, 21.046], [1.537, 8.213, 19.002], [10.613, 1.081, 20.593], [6.579, 2.988, 21.05], [6.879, -0.489, 23.205], [4.133, 6.434, 20.603], [7.911, 0.168, 17.271], [5.12, 2.558, 16.643], [3.07, -0.489, 24.727], [2.766, 6.571, 19.099], [0.214, 1.267, 22.714], [2.743, 8.262, 22.912], [1.48, -0.493, 20.964], [9.466, 4.762, 24.301], [6.878, 3.012, 23.205], [5.463, 1.267, 22.721], [2.57, 2.944, 19.471], [7.823, 2.836, 17.235], [3.069, 6.512, 24.726], [0.152, 8.349, 20.471], [2.742, 4.762, 22.914], [6.939, 8.256, 19.246], [0.272, 8.223, 16.08], [7.326, 2.343, 14.71], [2.452, 1.886, 14.952], [2.844, -0.173, 17.114], [6.035, -0.142, 15.488], [6.855, 4.051, 13.779], [1.474, 4.845, 19.192], [6.335, 7.645, 15.902], [4.152, 9.916, 20.797], [1.822, 0.008, 12.498], [6.324, 5.672, 12.842], [3.125, 8.115, 14.986], [6.704, 1.575, 16.312], [10.602, 5.158, 16.016], [9.044, 4.44, 19.603], [8.024, 6.327, 17.384], [3.982, 4.332, 16.821], [3.748, 1.288, 19.208], [5.577, 5.307, 16.582], [9.603, 9.474, 16.541], [1.869, 1.285, 16.604], [8.137, 4.054, 12.293], [7.641, 5.691, 11.43]]}, "run_times": ["melt and quench of 2 cells with the learned potential PET-MAD, 64 runs (168 atoms): 2,110 to 6,771 s each on 4 vCPUs (AMD EPYC, Intel Xeon).", "r²SCAN relaxation, 128 runs (168 atoms): 144 to 1,174 s each on 16 vCPUs (AMD EPYC, Intel Xeon).", "HSE06 single point, 4 runs (168 atoms): 467 to 1,101 s each on 16 vCPUs (AMD EPYC)."]}